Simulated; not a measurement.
{"formula": "RhIrCuSn", "space_group": "F-43m", "property": "Mössbauer parameters", "of": {"nucleus": "119Sn"}, "method": {"name": "r²SCAN", "program": "dft", "known_error": "In our tests its isomer shifts missed 27 measured ones by 0.12 mm/s on average, and its splittings were typically a quarter off, and too large for tin(II)."}, "notes": ["The parameters are for atoms at rest. Velocities are for the γ ray of 23.87 keV.", "The isomer shift is against CaSnO₃ or SnO₂, from the density at the nucleus by a straight line that is fitted to the measured shifts of 27 sites. How well it ranks similar crystals hasn't been tested.", "The values leave out spin–orbit coupling."], "values": {"sites": {"Sn": {"isomer_shift_mm_per_s": 1.16, "quadrupole_splitting_mm_per_s": 0}}}, "structure": {"cell": {"a": 6.175}, "sites": [["Rh", "4a", 0, 0, 0], ["Ir", "4b", 0.5, 0.5, 0.5], ["Cu", "4c", 0.25, 0.25, 0.25], ["Sn", "4d", 0.75, 0.75, 0.75]], "relaxed_in": "r²SCAN", "starting_structure": "a calculated one from the Alexandria database"}, "ground_state": {"method": "r²SCAN", "program": "dft", "energy_above_hull_meV_per_atom": 42, "magnetic_order": "none"}, "notes_on_the_results": {"notes": ["By Löwdin's projections, Sn's valence shell holds 1.31 s and 2.82 p electrons. These counts move charge from anions to cations, so they compare only between sites with like neighbours, and to about 0.03 electron. In a few test crystals an s electron was worth about +3.6 mm/s of shift, and a p electron −0.4."]}, "run_times": {"this_property": ["r²SCAN single point with electric field gradients, 2 runs (4 atoms): 20 s (19×19×19 k-mesh) and 43 s (26×26×26 k-mesh) on 4 vCPUs (AMD EPYC).", "r²SCAN single point (4 atoms, 15×15×15 k-mesh): 15 s on 4 vCPUs (AMD EPYC).", "Together these used 5.2 vCPU-minutes."]}}